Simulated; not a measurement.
{"formula": "TiCuAl2", "space_group": "P4/mmm", "property": "electric field gradients and quadrupole couplings", "method": {"name": "r²SCAN", "program": "dft", "known_error": "In our tests on 74 crystals, 83 quadrupole couplings of various elements lay typically 10% from the measured ones, and within 25% four times in five, though small ones can be far off."}, "notes": ["The gradients are for atoms at rest. Vzz is the tensor's principal value of largest size. A coupling is the size of eQVzz/h, for the isotope's tabulated quadrupole moment Q (Stone, IAEA, INDC(NDS)-0833, 2021)."], "caution": "Some of these results are doubtful; see the notes after them.", "structure": {"cell": {"a": 3.925, "c": 3.752}, "sites": [["Ti", "1a", 0, 0, 0], ["Cu", "1c", 0.5, 0.5, 0], ["Al", "2e", 0, 0.5, 0.5]], "relaxed_in": "r²SCAN", "starting_structure": "a calculated one, made by putting other elements into a structure from the Materials Project or the Crystallography Open Database and relaxing it with the learned potential PET-OMat"}, "values": {"sites": {"Ti": {"Vzz_1e21_V_per_m2": 0.31, "asymmetry": 0.0, "isotope": "49Ti", "quadrupole_coupling_size_MHz": 1.88, "highest_NQR_line_MHz": 0.403}, "Cu": {"Vzz_1e21_V_per_m2": 3.48, "asymmetry": 0.0, "Vzz_axis": "along c", "isotope": "63Cu", "quadrupole_coupling_size_MHz": 18.5, "highest_NQR_line_MHz": 9.27}, "Al": {"Vzz_1e21_V_per_m2": 2.24, "asymmetry": 0.03, "isotope": "27Al", "quadrupole_coupling_size_MHz": 7.94, "highest_NQR_line_MHz": 2.38}}}, "ground_state": {"method": "r²SCAN", "program": "dft", "energy_above_hull_meV_per_atom": 0, "magnetic_order": "none"}, "notes_on_the_results": {"notes": ["By Löwdin's projections, Cu's d orbitals hold 9.67 electrons, and dxy + dx²−y² − (dxz + dyz)/2 − dz² is −0.01, with z along the axis of Vzz. These counts move charge from anions to cations, so they compare only between sites with like neighbours, and to about 0.03 electron. A positive imbalance makes Vzz more positive, but uneven p orbitals, which aren't counted, often outweigh it.", "At Ti and Al, a coarser mesh of k-points may change the gradient by up to a quarter, or by 0.04 × 10²¹ V/m² where it is small."]}, "run_times": {"this_property": ["r²SCAN single point with electric field gradients (4 atoms, 16,800 k-points): 10 s on 16 vCPUs (AMD EPYC).", "r²SCAN single point with electric field gradients (4 atoms, 6,750 k-points): 19 s on 4 vCPUs (AMD EPYC).", "r²SCAN single point (4 atoms, 3,456 k-points): 16 s on 4 vCPUs (AMD EPYC).", "Together these used 5.0 vCPU-minutes."]}}